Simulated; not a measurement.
{"material": "amorphous SiO₂/largely crystalline HfO₂ with an oxide layer of 75% Ga and 25% Ti", "family": "dipole layers between amorphous silica and largely crystalline hafnia", "design": {"dopant": "Ga", "codopant": "Ti", "share": 25}, "added_cations_1e14_per_cm2": {"Ga": 5.44, "Ti": 1.81}, "method": "Learned potentials made this structure. NEP89 quenched the two films, and PET-MAD relaxed them, and then, with every mass set to 25 u, melted the middle of the stack at 5000 K, held it at 3200 K for 4.5 ps, cooled it to 1400 K in 9 ps and then to 100 K, and relaxed it. r²SCAN at 500 eV (PAW, Γ point, dipole correction) then relaxed it for up to 12 steps, towards 0.12 eV/Å. Atoms tagged 0 stayed where the potentials put them, and those tagged 2 moved as one body. The undoped stacks' and crystalline oxides' values were calculated beforehand in the DFT code, with the same PAW files. A threshold shift is the vacuum step of a blank, which is the same stack with a layer of HfO₂, less this stack's.", "check_against_measurements": "This method missed its check: for six elements, differences between mean shifts were 0.32 V off, where 0.25 was allowed and predicting no change gives 0.44. That supports a large change's direction, and not its size. The other quantities are unchecked. No measured shift was compared for Ga. Measured with Ti alone, in other stacks: about +0.25 V for 1 nm of its oxide (Maeng et al., Applied Physics Letters 96, 082905, 2010).", "limits": "There is no silicon channel, gate metal or fixed charge, and the layer was put at the interface by hand. The potentials have no explicit long-range electrostatics. PET-MAD's energies favour large dipoles more than r²SCAN's do, so it probably exaggerates differences between layers. The slab's free faces can set its gap. The melt's height is fixed by an assumed volume for each oxide, which the added thickness mostly repeats.", "note": "This is one small glass. Its step scatters from glass to glass by 0.6 to 1.2 V, depending on the layer, so only the mean of many is a prediction. A state's shares are as the DFT code divides it among the atoms, and another division would give other shares.", "zero_of_the_shifts": "The blank only adds HfO₂ to HfO₂, which should shift nothing, yet its vacuum step lies 0.26 ± 0.05 V from that of the stack with no layer, for an unknown cause. So the zero of these shifts is unsure by about that much, and those from the blank were mostly more negative than the measured ones.", "threshold_shift_of_all_cells_V": {"mean": 0.077, "standard_error": 0.066, "cells": 128, "mean_from_the_stack_with_no_layer": 0.342}, "r2SCAN": {"vacuum_step_hafnia_less_silica_eV": -1.804, "slab_gap_eV": 3.531, "highest_filled_state_shares": {"Si": 0.0, "O": 0.94, "Hf": 0.05, "Ga": 0.0, "Ti": 0.0}, "lowest_empty_state_shares": {"Si": 0.01, "O": 0.24, "Hf": 0.03, "Ga": 0.01, "Ti": 0.71}, "threshold_shift_V": 0.111, "largest_force_left_eV_per_angstrom": 0.077, "dopants": {"Ga": {"effective_coordination_number": 4.21, "oxygen_bond_angstrom": 1.88, "share_of_its_oxygens_on_Si": 0.3, "share_of_its_oxygens_on_Hf": 0.74}, "Ti": {"effective_coordination_number": 3.72, "oxygen_bond_angstrom": 1.837, "share_of_its_oxygens_on_Si": 0.38, "share_of_its_oxygens_on_Hf": 0.5}}, "Si_O_Si_bridges": 42, "oxygens_on_one_Si": 12, "O_O_bonds": 0}, "structure_from_the_learned_potentials": {"cell_angstrom": [10.5, 10.5, 29.0], "elements": "Si O O O O O Si O O O O O Si Si O Si O O O Si O O O Si O Si Si Si O O Si Si O Si Si Si O O O Si Si O Si O O Si O O O O O Si O Si O O O O Si O Si O Si O O O O O O O O O O O O O O O Hf Hf O O O O O Hf Hf Hf Hf O O O O O O O Hf O Hf Hf O Hf O Hf Hf O O O O O Hf O O O O O O Hf O O O Hf O O Hf Hf O Hf O O Hf O Hf Hf O Hf O O O O O O Hf Hf O O O O Ga O Ga Ti O O O Ga Ga O O Ga Ga O O O Ti", "tags": "110111110011111110000100100001110110001000001000001010101010001011100111111222121221212111212211212222212221112112122112121111122212212211122211111111111111111111111", "positions_angstrom": [[0.433, 1.578, 11.772], [9.735, 8.956, 12.631], [5.498, 1.942, 7.94], [3.958, 7.072, 13.378], [9.625, 1.59, 12.745], [0.986, 10.028, 14.278], [1.91, 6.307, 9.584], [3.435, 4.274, 12.686], [8.62, 5.064, 6.84], [3.021, 6.167, 8.146], [4.295, 1.752, 12.545], [8.635, 4.246, 11.214], [5.973, 9.062, 11.052], [7.244, 3.926, 12.024], [2.922, 6.546, 10.834], [8.586, 7.81, 12.531], [4.446, 8.651, 11.448], [2.45, 4.68, 5.937], [6.457, 4.384, 8.169], [3.416, 8.642, 6.401], [3.221, 0.674, 7.58], [8.47, 5.908, 9.25], [1.993, 8.897, 7.197], [6.089, 3.212, 7.118], [8.247, 7.423, 14.099], [8.752, 9.887, 7.462], [2.376, 6.126, 6.631], [6.188, 8.374, 7.952], [5.011, 3.895, 6.114], [4.089, 1.658, 10.056], [0.775, 9.451, 12.796], [5.232, 1.591, 11.244], [9.232, 0.253, 6.162], [9.432, 5.515, 10.496], [4.284, 5.12, 16.477], [0.744, 7.982, 7.724], [3.233, 3.182, 7.932], [9.786, 8.64, 7.634], [1.088, 7.673, 9.267], [7.53, 5.58, 7.956], [8.826, 3.444, 6.741], [0.48, 1.343, 7.78], [0.002, 1.269, 6.22], [3.533, 9.895, 5.371], [0.56, 5.351, 10.038], [3.462, 3.5, 6.333], [7.404, 2.807, 6.27], [4.726, 8.61, 7.334], [8.807, 0.345, 8.781], [3.287, 2.171, 5.426], [3.891, 6.975, 18.531], [3.953, 1.818, 8.482], [1.632, 2.473, 12.399], [2.821, 0.724, 5.974], [7.828, 5.214, 15.967], [9.991, 2.781, 5.813], [6.389, 2.753, 11.251], [9.069, 2.975, 8.283], [3.288, 7.657, 11.991], [6.768, 6.92, 7.534], [9.789, 1.638, 8.84], [0.836, 6.633, 6.793], [3.096, 2.757, 13.063], [7.237, 9.408, 7.288], [6.011, 0.18, 11.147], [10.432, 1.977, 10.28], [0.798, 3.902, 18.157], [3.229, 7.18, 5.72], [1.272, 0.677, 5.459], [9.288, 6.666, 11.632], [6.31, 5.188, 12.414], [6.181, 8.574, 9.533], [9.743, 0.02, 18.108], [8.463, 3.436, 18.126], [8.87, 1.614, 20.048], [10.081, 5.292, 23.58], [2.024, 5.298, 23.619], [7.592, 3.55, 21.811], [2.499, 8.29, 18.421], [0.876, 0.042, 23.2], [6.601, 7.025, 18.283], [10.119, 3.542, 21.623], [2.025, 8.792, 23.62], [3.786, 6.603, 16.1], [4.826, 5.304, 23.561], [7.878, 0.084, 19.024], [3.457, 8.797, 22.085], [9.879, 3.328, 19.461], [5.273, 6.466, 19.698], [5.401, 4.577, 17.586], [4.827, 1.803, 23.563], [3.458, 9.223, 19.97], [10.118, 7.044, 21.623], [4.867, 7.049, 21.603], [0.868, 8.901, 19.54], [1.998, 8.849, 16.513], [8.709, 5.3, 22.107], [4.306, 10.41, 14.924], [8.709, 1.8, 22.107], [0.877, 7.045, 23.202], [7.594, 7.052, 21.812], [6.117, 0.052, 23.195], [4.826, 8.801, 23.559], [3.888, 8.55, 15.52], [0.878, 3.544, 23.202], [2.338, 0.044, 21.802], [4.866, 3.547, 21.607], [1.216, 6.659, 18.431], [3.606, 1.972, 19.857], [6.557, 4.866, 19.802], [6.119, 3.551, 23.194], [9.497, 8.567, 15.942], [6.182, 9.429, 19.382], [7.266, 5.302, 23.624], [0.956, 1.793, 19.56], [2.341, 3.547, 21.805], [10.082, 8.8, 23.579], [7.743, 9.312, 15.236], [4.148, 1.676, 17.438], [2.028, 1.793, 23.619], [6.233, 1.581, 19.313], [6.119, 7.052, 23.192], [1.462, 1.174, 16.867], [9.195, 5.337, 19.901], [7.712, 5.252, 18.043], [5.212, 3.388, 19.472], [5.094, 4.734, 15.042], [3.458, 1.796, 22.088], [7.269, 1.803, 23.629], [7.59, 0.053, 21.813], [2.232, 2.418, 18.072], [7.266, 8.803, 23.625], [3.457, 5.299, 22.087], [4.643, 0.206, 19.213], [2.338, 7.047, 21.8], [8.708, 8.802, 22.106], [8.749, 8.853, 19.962], [3.902, 4.968, 20.002], [5.958, 8.32, 15.673], [4.865, 0.05, 21.606], [10.086, 1.794, 23.576], [10.117, 0.04, 21.62], [10.005, 7.268, 19.41], [0.326, 10.171, 16.167], [7.675, 3.327, 13.534], [2.908, 4.326, 16.928], [3.227, 2.493, 14.68], [7.296, 0.02, 13.696], [0.193, 0.123, 19.745], [7.277, 10.006, 17.131], [6.821, 3.948, 15.127], [4.526, 1.552, 15.563], [1.013, 0.075, 11.66], [9.136, 6.656, 17.695], [0.375, 5.77, 15.587], [1.264, 5.36, 17.079], [9.31, 6.653, 15.703], [9.098, 0.645, 15.374], [7.183, 8.366, 11.893], [6.063, 8.617, 17.587], [4.705, 5.38, 13.29], [4.292, 9.363, 17.487], [6.282, 2.192, 15.402], [1.905, 8.329, 12.471], [8.297, 1.445, 13.962]]}, "structure_after_r2SCAN": {"cell_angstrom": [10.5, 10.5, 29.0], "elements": "Si O O O O O Si O O O O O Si Si O Si O O O Si O O O Si O Si Si Si O O Si Si O Si Si Si O O O Si Si O Si O O Si O O O O O Si O Si O O O O Si O Si O Si O O O O O O O O O O O O O O O Hf Hf O O O O O Hf Hf Hf Hf O O O O O O O Hf O Hf Hf O Hf O Hf Hf O O O O O Hf O O O O O O Hf O O O Hf O O Hf Hf O Hf O O Hf O Hf Hf O Hf O O O O O O Hf Hf O O O O Ga O Ga Ti O O O Ga Ga O O Ga Ga O O O Ti", "tags": "110111110011111110000100100001110110001000001000001010101010001011100111111222121221212111212211212222212221112112122112121111122212212211122211111111111111111111111", "positions_angstrom": [[0.422, 1.378, 11.73], [9.772, 8.733, 12.638], [5.498, 1.942, 7.94], [3.994, 6.842, 13.288], [9.647, 1.357, 12.731], [1.066, 9.936, 14.111], [1.922, 6.243, 9.519], [3.419, 4.043, 12.606], [8.62, 5.064, 6.84], [3.021, 6.167, 8.146], [4.42, 1.588, 12.513], [8.677, 4.098, 11.043], [6.037, 8.923, 11.05], [7.294, 3.742, 11.843], [2.948, 6.419, 10.771], [8.662, 7.568, 12.422], [4.522, 8.505, 11.481], [2.45, 4.68, 5.937], [6.457, 4.384, 8.169], [3.416, 8.642, 6.401], [3.221, 0.674, 7.58], [8.491, 5.903, 9.223], [1.993, 8.897, 7.197], [6.089, 3.212, 7.118], [8.302, 7.062, 13.937], [8.752, 9.887, 7.462], [2.376, 6.126, 6.631], [6.188, 8.374, 7.952], [5.011, 3.895, 6.114], [4.093, 1.548, 10.04], [0.802, 9.29, 12.674], [5.29, 1.446, 11.162], [9.232, 0.253, 6.162], [9.494, 5.369, 10.373], [4.384, 4.767, 16.284], [0.744, 7.982, 7.724], [3.233, 3.182, 7.932], [9.786, 8.64, 7.634], [1.095, 7.623, 9.263], [7.53, 5.58, 7.956], [8.826, 3.444, 6.741], [0.48, 1.343, 7.78], [0.002, 1.269, 6.22], [3.533, 9.895, 5.371], [0.607, 5.229, 9.885], [3.462, 3.5, 6.333], [7.404, 2.807, 6.27], [4.726, 8.61, 7.334], [8.807, 0.345, 8.781], [3.287, 2.171, 5.426], [4.023, 6.436, 18.321], [3.953, 1.818, 8.482], [1.687, 2.166, 12.375], [2.821, 0.724, 5.974], [7.974, 4.848, 15.731], [9.991, 2.781, 5.813], [6.433, 2.597, 11.045], [9.069, 2.975, 8.283], [3.334, 7.504, 11.923], [6.768, 6.92, 7.534], [9.789, 1.638, 8.84], [0.836, 6.633, 6.793], [3.14, 2.516, 13.007], [7.237, 9.408, 7.288], [6.07, 0.037, 11.111], [10.436, 1.938, 10.284], [0.88, 3.357, 17.844], [3.229, 7.18, 5.72], [1.272, 0.677, 5.459], [9.44, 6.484, 11.539], [6.331, 4.999, 12.204], [6.183, 8.478, 9.527], [9.867, -0.462, 17.888], [8.571, 2.896, 17.794], [8.974, 1.067, 19.782], [10.195, 4.694, 23.296], [2.138, 4.7, 23.336], [7.706, 2.952, 21.528], [2.635, 7.741, 18.086], [0.99, -0.555, 22.916], [6.716, 6.477, 18.007], [10.233, 2.944, 21.339], [2.14, 8.194, 23.336], [3.901, 6.268, 15.919], [4.94, 4.706, 23.278], [7.997, -0.499, 18.833], [3.571, 8.199, 21.801], [9.963, 2.764, 19.156], [5.407, 5.841, 19.423], [5.536, 4.152, 17.306], [4.942, 1.206, 23.279], [3.548, 8.606, 19.718], [10.232, 6.446, 21.34], [4.981, 6.451, 21.319], [1.009, 8.376, 19.203], [2.116, 8.4, 16.194], [8.823, 4.702, 21.824], [4.41, 10.107, 14.806], [8.823, 1.202, 21.823], [0.991, 6.447, 22.918], [7.708, 6.454, 21.528], [6.231, -0.546, 22.911], [4.94, 8.203, 23.275], [4.003, 8.172, 15.214], [0.992, 2.946, 22.918], [2.452, -0.554, 21.518], [4.98, 2.949, 21.323], [1.358, 6.12, 18.14], [3.725, 1.353, 19.61], [6.691, 4.239, 19.498], [6.233, 2.953, 22.911], [9.67, 8.157, 15.703], [6.311, 8.8, 19.178], [7.38, 4.704, 23.34], [1.079, 1.3, 19.353], [2.455, 2.949, 21.521], [10.196, 8.202, 23.295], [7.885, 8.94, 15.053], [4.409, 1.511, 17.246], [2.142, 1.195, 23.336], [6.363, 0.956, 19.118], [6.233, 6.454, 22.908], [1.75, 0.603, 16.788], [9.318, 4.767, 19.598], [7.878, 4.747, 17.797], [5.344, 2.767, 19.1], [5.181, 4.426, 14.82], [3.572, 1.199, 21.804], [7.383, 1.205, 23.346], [7.705, -0.545, 21.529], [2.397, 1.968, 17.908], [7.38, 8.205, 23.342], [3.571, 4.701, 21.803], [4.778, -0.431, 19.064], [2.452, 6.449, 21.516], [8.823, 8.205, 21.822], [8.897, 8.266, 19.699], [4.033, 4.334, 19.684], [6.055, 7.935, 15.412], [4.979, -0.548, 21.322], [10.2, 1.196, 23.292], [10.231, -0.558, 21.337], [10.178, 6.726, 19.154], [0.457, 9.765, 15.998], [7.716, 3.098, 13.312], [3.022, 3.951, 16.702], [3.306, 2.204, 14.608], [7.341, -0.275, 13.6], [0.368, -0.397, 19.484], [7.391, 9.474, 16.955], [6.895, 3.665, 14.894], [4.679, 1.259, 15.378], [0.93, -0.142, 11.47], [9.279, 6.198, 17.455], [0.464, 5.321, 15.304], [1.342, 4.837, 16.776], [9.428, 6.25, 15.478], [9.154, 0.253, 15.269], [7.266, 8.171, 11.81], [6.151, 8.073, 17.34], [4.745, 5.126, 13.113], [4.404, 8.904, 17.279], [6.483, 1.862, 15.164], [1.972, 8.186, 12.42], [8.286, 1.16, 13.946]]}, "run_times": ["melt and quench of 2 cells with the learned potential PET-MAD, 64 runs (165 atoms): 2,139 to 5,651 s each on 4 vCPUs (AMD EPYC, Intel Xeon).", "r²SCAN relaxation, 128 runs (165 atoms): 107 to 778 s each on 16 vCPUs (AMD EPYC, Intel Xeon).", "HSE06 single point, 4 runs (165 atoms): 545 to 797 s each on 16 vCPUs (AMD EPYC)."]}